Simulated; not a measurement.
{"property": "binding of a point defect to a dislocation", "host": "BAs", "host_structure": "zinc-blende", "dislocation": "30° Shockley partial", "burgers_vector": "1/6⟨112⟩, 1.95 Å long", "line": "⟨110⟩", "glide_plane": "{111}", "core": "As core", "form": "glide set, with its core atoms paired along the line", "defect": "Ge in place of As", "series": ["Substitutes for As, and its vacancy, at the 30° Shockley partial (As core) in BAs, by defect", "Ge in place of As at the dislocations of BAs, by dislocation"], "definition": "The defect's energy in the perfect crystal less that at its best place found at the core, each over the same cell without it, so that a positive value means attraction. The defect is defined by the atoms added and removed, and may take any shape. The main value has the Fermi level at the middle of each method's own gap, and on each side the charge that HSE06 makes stable there, among those found. The cores' own bands keep their filling.", "cell": "A periodic cell of 576 atoms, 13.5 Å long along the line, has two straight dislocations of opposite sign, joined by a ribbon of intrinsic stacking fault. Each lies 16 Å from the nearest other, and the cell was strained to cancel its mean stress, except along the line. The two cores are chemically unlike, and can carry opposite charges, which shifts each one's electrostatic potential. One dislocation takes the defect.", "method": "Plane-wave PAW DFT in our DFT code, at 0 K, with no vibrations or spin–orbit coupling. Every run has a cutoff of 330 eV (the middle of its fade, and below the program's default for many elements), with our DFT code's larger frozen core for As, and Gaussian smearing of 0.01 eV. r²SCAN relaxed the structures, at its own lattice. The values in HSE06 and a dielectric-dependent r²SCAN hybrid (10.7% exact exchange, which is 1/ε∞ in r²SCAN) are single points on those. Each supercell's energy follows our DFT code's search for lower electronic states, magnetic ones included. The reference is a perfect supercell of 576 atoms with the same length along the line. Forces are under 0.02 eV/Å, at the k-point (¼, ¼, ¼). Charged cells have Kumagai and Oba's correction, with r²SCAN's static permittivity (a mean of 9.4), and the two cells are aligned by the potential at the atoms farthest from the cores. A charge counts only where our own test finds its carriers bound to the defect, and not spread through the cell or along a core. A carrier that only a hybrid's own relaxation would trap is missed.", "search": "At the core the learned potential PET-MAD made 62 relaxations, from unlike sites and from random leaps. At each charge of the main search another learned potential relaxed 39 starts. DFT relaxed 12 structures: the lowest of those and some sites picked for their strain or bonding, and at other charges its own lowest and some with a bond opened. The perfect crystal was searched likewise, with 3 in DFT.", "known_errors": "This kind of calculation missed its small check against measurements. In Si, r²SCAN binds neutral O 44% and neutral B 90% more strongly than measured, and neutral Au 53% more weakly, though measurements average over sites. A weaker check of sites, mostly against images of nitride alloys, passed with 9 of 10: in eight cases in GaN, AlN and diamond (four from one experiment) r²SCAN puts the solute on the observed side of the core, as its size alone would, and in GaN it picks the dislocation that gathers more Al, but not the one that gathers more Mg. Binding energies in other hosts, and the charge levels, are unchecked. In 15 repeats, a cell with 1.8 times the atoms changed r²SCAN's binding by 0.025 eV (3%) on average, and by up to 0.08 eV (20%) for a charged dopant in GaAs. In 5, a longer line changed it by 0.016 eV (1%) on average. In 29 random cases, two searches from different seeds, one twice as wide and neither with exchanges of atoms, gave main values within 0.05 eV in 25. For a vacancy and an interstitial in SiC they differed by 0.6 and 0.7 eV (19 and 66%). In 6 cases the energy at some charge differed by over 0.1 eV, so the other charges and the levels are less sure. On 67 bindings in 14 semiconductors, r²SCAN in VASP differed by 0.024 eV (2%) on average, and at most by 0.18 eV (43%), for Cu in InP. That leaves out five in which VASP ended in another spin state, and those in which it gave no value. In 58 tests of r²SCAN, PBEsol and RPBE on small cells, these settings gave forces within 0.5% of those at 600 eV with the default cores.", "doubts": ["A charged defect's binding here includes the electrostatic potential of a charged line, which depends on the distance to the other core, and in a real crystal on its screening.", "Some of these results are doubtful; see the notes after them."], "charge": {"at_the_core": -1, "in_the_perfect_crystal": -1}, "binding_energy_eV": {"r²SCAN": 0.75, "HSE06": 0.81, "dielectric-dependent r²SCAN hybrid": 0.8}, "agreement": "All find attraction. They span 0.06 eV, or 8% of their mean size.", "by_charge": {"+1": {"r²SCAN at the core": "leaves holes in a band", "r²SCAN in the perfect crystal": "leaves holes in a band"}, "0": {"r²SCAN at the core": "leaves holes in a band", "r²SCAN in the perfect crystal": "leaves holes in a band"}, "−1": {"r²SCAN at the core": "3 B + 1 As at 2.02–2.60 Å, 0.0 μB", "r²SCAN in the perfect crystal": "4 B at 2.07 Å, 0.0 μB", "binding_eV": {"r²SCAN": 0.75, "HSE06": 0.81}}, "−2": {"r²SCAN at the core": "3 B + 1 As at 2.02–2.64 Å, 1.0 μB, but not stable while the clean core is neutral, so the core itself may hold these carriers", "r²SCAN in the perfect crystal": "not calculated"}}, "charge_levels": {"about": "Transitions between the charges that count, in eV above the perfect crystal's valence edge, so with no shallow, hydrogen-like ones. HSE06 has only the charges that r²SCAN makes stable in or near its gap, at the core or in the crystal. The core's are given only within the window in which the clean core stays neutral, as judged by the clean array's bands and by opening a bond to trap two carriers.", "r²SCAN": {"crystal's_gap": 1.4, "in_the_perfect_crystal": "none found", "window": [0.11, 0.7], "at_the_core": "none found", "binding_eV_with_the_Fermi_level_at_the_window's_ends": [0.75, 0.75]}, "HSE06": {"crystal's_gap": 1.84, "in_the_perfect_crystal": "none found", "window": [0.12, 1.16], "at_the_core": "none found", "binding_eV_with_the_Fermi_level_at_the_window's_ends": [0.81, 0.81]}}, "by_place": {"about": "r²SCAN's binding at each unlike place that it relaxed, with the charge −1 there and in the perfect crystal.", "columns": ["x from the core's middle (Å)", "y", "the clean site's volume (% over the crystal's)", "nearest atoms", "binding (eV)"], "rows": [[-0.1, -0.8, 12.2, "3 B + 1 As at 2.02–2.60 Å", 0.75], [0.0, -0.8, 12.8, "3 B + 1 As at 2.01–2.60 Å", 0.75], [-2.8, -0.7, 1.7, "4 B at 2.07–2.10 Å", 0.41], [0.9, -3.6, -4.6, "4 B at 2.02–2.08 Å", 0.18], [-9.4, 7.7, 0.0, "4 B at 2.07–2.08 Å", -0.02, "between the dislocations"]]}, "structures_in_r²SCAN": {"about": "Of the main states. Atoms are given in Å from the guest, with z along the line, and at the core y normal to {111}. The crystal's nearest neighbours are 2.07 Å apart. A Löwdin charge depends on its basis, and suits only a comparison of the two places.", "clean_core": {"period_ang": 6.77, "in_6.77_ang_of_line": {"rings_of_3_4_5_or_7_atoms": {"5": 3}, "atoms_without_their_four_usual_neighbours": {"As bonded to 1 As and 3 B": 2}}, "shortest_and_longest_bonds_ang": {"B–As": [2.01, 2.19], "As–As": [2.6, 2.6]}, "least_and_greatest_bond_angle_deg": [93, 125]}, "at_the_core": {"ang_from_the_core's_middle": 0.9, "side": "the extra half-plane's (compressed)", "clean_site's_Voronoi_volume_percent_over_the_crystal's": 12.2, "clean_site's_neighbours": {"As": 1, "B": 3}, "electron's_potential_energy_at_the_clean_site_over_the_far_atoms'_eV": -0.56, "nearest_atoms": "3 B + 1 As at 2.02–2.60 Å", "ang_off_its_site": 0.05, "host_atoms_that_moved_over_0.3_bonds": 0, "Lowdin_charge_e": 0.4, "moment_added_to_the_cell_muB": 0.0, "charge_correction_eV": 0.09, "atoms": ["Ge 0.00 0.00 0.00", "B -1.81 0.90 0.00", "B 0.02 -2.01 -0.32", "B 1.77 0.86 -0.63", "As 0.05 0.00 2.60", "As 2.86 0.18 1.04", "As 1.01 -2.72 1.29", "As -2.69 0.17 -1.75", "As -2.81 0.20 1.64", "As -1.90 -2.66 -0.21", "As -1.51 2.95 0.30", "B 1.87 0.86 2.72", "As 1.60 2.91 -0.97", "As 0.98 -2.62 -2.07", "B 0.04 -2.00 2.99", "As 2.79 0.17 -2.30", "B 2.90 -1.91 1.16", "B 0.54 3.59 0.62"]}, "in_the_perfect_crystal": {"nearest_atoms": "4 B at 2.07 Å", "ang_off_its_site": 0.0, "host_atoms_that_moved_over_0.3_bonds": 0, "Lowdin_charge_e": 0.41, "moment_added_to_the_cell_muB": 0.0, "charge_correction_eV": 0.09, "atoms": ["Ge 0.00 0.00 0.00", "B -0.98 0.69 -1.69", "B -0.98 0.69 1.69", "B 1.96 0.69 0.00", "B 0.00 -2.07 0.00", "As -0.01 0.01 3.38", "As -0.01 0.01 -3.38", "As -1.94 -2.76 0.00", "As -2.92 0.01 1.70", "As 1.96 2.75 0.00", "As -2.92 0.01 -1.70", "As -0.98 2.75 -1.70", "As -0.98 2.75 1.70", "As 2.93 0.01 1.68", "As 0.97 -2.76 1.68", "As 2.93 0.01 -1.68", "As 0.97 -2.76 -1.68"]}}, "notes_on_the_results": {"doubts": ["In r²SCAN the clean cell would itself take up charge at that Fermi level, so the neutral line isn't the true reference there."]}, "run_times": ["r²SCAN relaxation of the host alone in the dipole's cell, with a search for lower electronic states, in our DFT code (576 atoms): 33 s on one H100.", "a search of a defect's sites and shapes, with the learned potential PET-MAD, 2 runs (576 atoms): 225 to 386 s each on 16 vCPUs (AMD EPYC).", "r²SCAN relaxation of the defect in the dipole's cell, with a search for lower electronic states, in our DFT code, 12 runs (576 atoms): 22 to 42 s each on one H100.", "relaxations with a learned potential, and not DFT, 7 runs (576 atoms): 3 to 6 s each on one shared H100.", "HSE06 single point of the defect in the dipole's cell, with a search for lower electronic states, in our DFT code, 2 runs (576 atoms): 36 to 38 s each on one H100.", "HSE06 single point of the host alone in the dipole's cell, with a search for lower electronic states, in our DFT code (576 atoms): 39 s on one H100.", "r²SCAN relaxation of carriers that the clean core traps, in the dipole's cell, with a search for lower electronic states, in our DFT code, 2 runs (576 atoms): 25 to 28 s each on one H100.", "HSE06 single point of carriers that the clean core traps, in the dipole's cell, with a search for lower electronic states, in our DFT code (576 atoms): 38 s on one H100.", "dielectric-dependent r²SCAN hybrid single point of the defect in the dipole's cell, with a search for lower electronic states, in our DFT code (576 atoms): 46 s on one H100.", "dielectric-dependent r²SCAN hybrid single point of the host alone in the dipole's cell, with a search for lower electronic states, in our DFT code (576 atoms): 48 s on one H100.", "r²SCAN relaxation of the host alone in the perfect supercell, with a search for lower electronic states, in our DFT code (576 atoms): 20 s on one H100.", "r²SCAN relaxation of the defect in the perfect supercell, with a search for lower electronic states, in our DFT code, 3 runs (576 atoms): 22 to 51 s each on one H100.", "HSE06 single point of the defect in the perfect supercell, with a search for lower electronic states, in our DFT code (576 atoms): 41 s on one H100.", "HSE06 single point of the host alone in the perfect supercell, with a search for lower electronic states, in our DFT code (576 atoms): 38 s on one H100.", "dielectric-dependent r²SCAN hybrid single point of the defect in the perfect supercell, with a search for lower electronic states, in our DFT code (576 atoms): 53 s on one H100.", "dielectric-dependent r²SCAN hybrid single point of the host alone in the perfect supercell, with a search for lower electronic states, in our DFT code (576 atoms): 47 s on one H100."]}